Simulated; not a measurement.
{"formula": "MgHg3Te4", "space_group": "P-43m", "property": "point defect", "of": {"defect": "Hg on Mg's site"}, "method": {"name": "r²SCAN+rVV10 supercell at one k-point, searched from several starting structures in PBEsol, corrected for its size, and set against HSE06's band edges", "program": "VASP 6.6.1, with our DFT code for the band edges and the permittivity, and pydefect 0.10.1 for the correction", "known_error": "This sort of defect wasn't checked systematically, but donors' levels deeper than 0.1 eV were 0.4 eV from measured ones on average, and anion vacancies' 0.6 eV; formation energies were 0.5 eV off for Schottky and Frenkel pairs, nearly all in halides, and a like calculation of neutral oxygen vacancies was 0.8 eV off."}, "notes": ["Charges from +2 to −2 were calculated, in a supercell of 48 atoms whose images lie 11.3 Å apart. There, at one mean-value k-point, away from Γ, VASP relaxed 16 defect structures with PBEsol, and then, with r²SCAN+rVV10, the best at each charge that the defect held. A relaxation stops, often at its first step in the second functional, once it is predicted to gain under 4 meV more in the first or 8 meV in the second, and that gain is counted. One that runs out of steps may have up to 50 meV left. The size correction (after Kumagai and Oba) uses a static permittivity of 16.8, from our DFT code's perturbation theory with r²SCAN. That functional gives this crystal a direct gap of only 0.40 eV, so the permittivity is a rough one, from a coarse k-mesh that avoids the points of high symmetry.", "An electron that might trap itself beside it wasn't sought. Only the nearest neighbours are listed, so longer bonds may be left out.", "The remaining notes are on the crystal's structure and ground state.", "The ground state's two gaps alone don't show whether spin–orbit coupling has inverted the bands.", "With spin–orbit coupling a gap in r²SCAN+rVV10 is usually too narrow, unless the bands are inverted, so it needn't be nearer the real one than the gap without."], "caution": "Some of these results are doubtful; see the notes after them.", "values": {"host_band_gap_eV": 0.77, "stable_charges": [0], "transition_levels": [], "formation_energy_with_fermi_level_at_valence_band_top_eV": {"+2": 0.55, "0": -0.11}, "formation_energy_with_fermi_level_in_mid_gap_eV": -0.11, "growth_for_these_energies": {"favours_the_defect": "most", "chemical_potentials_from_elements_at_0_K_eV": {"Hg": 0.0, "Mg": -1.74}, "in_equilibrium_with": ["the phases into which the crystal would decompose, in its place", "solid HgTe from the Materials Project", "solid MgTe from the Materials Project"]}}, "structure": {"cell": {"a": 6.504}, "sites": [["Mg", "1a", 0, 0, 0], ["Hg", "3c", 0, 0.5, 0.5], ["Te", "4e", 0.2473, 0.2473, 0.2473]], "relaxed_in": "r²SCAN+rVV10", "starting_structure": "a calculated one, made by putting other elements into a structure from the Materials Project or the Crystallography Open Database and relaxing it with the learned potential PET-OMat"}, "ground_state": {"method": "r²SCAN+rVV10", "program": "our DFT code", "energy_above_hull_meV_per_atom": 13, "magnetic_order": "none"}, "notes_on_the_results": {"notes": ["Its formation energy is below zero at every Fermi level, so either the crystal takes up this defect in bulk, or a competing phase that would limit it isn't listed.", "Aligned by the mean electrostatic potential, HSE06's valence-band top lies 0.21 eV below r²SCAN+rVV10's, and its conduction-band bottom 0.19 eV above r²SCAN+rVV10's, whose gap is 0.36 eV with the supercell's settings. These values leave out spin–orbit coupling, which narrows the ground state's gap by 0.24 eV. Unless it is said below, a deep level stays put while those edges move, so its depth changes by that edge's shift.", "The defect is neutral at every Fermi level, with no level in the gap. No positive state was found to be stable in the gap (though the crossing (+2/0) lies only 0.33 eV inside the valence band).", "At a charge of 0, it has 4 Te at 2.83 Å, where Mg had 4 Te at 2.79 Å.", "At a charge of +2 it or the atoms near it can rearrange, but the best such structure that was found misses being stable by 0.66 eV where it comes nearest: it has 4 Te at 2.69 to 3.10 Å, where Mg had 4 Te at 2.79 Å, and lies 1.0 Å off the site, and 2 Te atoms have moved 0.9 Å off their sites, and two Te have formed a bond of 2.85 Å.", "These energies put the crystal 13 meV per atom above its competing phases of other formulas, which is within the functional's error, so it is taken as level with them, which narrows the chemical potentials' range or fixes them.", "Another form of this crystal is 1 meV per atom lower, so this one may be unstable to a distortion that this supercell can't hold.", "The remaining notes are on the crystal's structure and ground state.", "In r²SCAN+rVV10, a gap as narrow as this crystal's is often half the real one, or less."]}, "run_times": {"this_property": ["Our DFT code, r²SCAN single point, 2 runs (8 atoms): 5 s (32 k-points) and 10 s (128 k-points) on 4 vCPUs (Intel Xeon 6975P-C).", "Our DFT code, r²SCAN single point with band energies, 3 runs (8 atoms, 5×5×5 k-mesh): from 7 s (bands at 4 k-points) to 26 s (bands at 36 k-points) on 4 vCPUs, summing to 45 s.", "Our DFT code, HSE06 single point with band energies (8 atoms, 54 k-points, bands at 1 k-point): 41 s on 16 vCPUs (AMD EPYC).", "Our DFT code, r²SCAN DFPT permittivity and Born charges with their ground state (8 atoms, 32 k-points): 5.0 min on 4 vCPUs (Intel Xeon 6975P-C).", "Our DFT code, r²SCAN DFPT Γ-point phonons with their ground state (8 atoms, 32 k-points): 13 min on 4 vCPUs (Intel Xeon 6975P-C).", "pydefect, finite-size charge corrections, 13 runs: 2 to 3 s each on 4 vCPUs (AMD EPYC), summing to 31 s.", "Its runs, timed or not, include those on the perfect crystal, and any on an element, but not those behind its hull of competing phases."]}}